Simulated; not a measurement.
{"material": "amorphous Ta₅₀Hf₂₈Al₂₂ oxide", "nominal_atomic_percent": {"Al": 7.01, "Hf": 8.92, "O": 68.15, "Ta": 15.92}, "how_its_cells_were_made": "The learned potential PET-MAD-S 1.6 cooled 6 melts of about 100 atoms (starting temperature 4200 to 4400 K) at 92 to 98 K/ps, with its pressure corrected to DFT's, to 45% of their starting temperature, and then to 300 K in a few ps. VASP, in r²SCAN+rVV10 without spin, then relaxed each glass's atoms and volume at 0 K. Springs kept the hot anions from pairing. So fast a quench leaves more disorder than a real glass has, and the composition may really crystallise or unmix.", "cell": "Number 3 of 6. One cell's values scatter about the glass's.", "atoms_in_the_cell": {"Al": 7, "Hf": 9, "O": 66, "Ta": 15}, "structure": {"method": "A learned potential's quench, last relaxed in r²SCAN+rVV10 by our DFT code.", "cubic_cell_side_angstrom": 10.811, "positions_angstrom": {"Al": [[5.66, 7.48, 9.39], [7.28, 6.87, 7.49], [4.6, 5.2, 0.28], [9.34, 6.81, 3.62], [10.11, 7.35, 6.5], [0.26, 3.17, 0.79], [3.18, 9.75, 7.02]], "Hf": [[5.14, 8.02, 5.47], [3.43, 6.23, 7.77], [6.72, 9.79, 2.23], [10.39, 3.65, 3.78], [5.91, 3.67, 8.77], [4.29, 10.44, 10.47], [8.55, 4.1, 7.07], [8.51, 7.24, 0.15], [7.87, 1.06, 9.93]], "O": [[9.76, 7.7, 2.17], [4.37, 3.33, 4.51], [7.24, 0.32, 6.01], [5.43, 7.31, 7.6], [6.11, 3.75, 2.3], [10.13, 8.79, 7.51], [0.9, 9.8, 3.56], [10.61, 5.66, 4.03], [8.07, 10.75, 0.87], [6.9, 10.58, 8.69], [2.21, 4.45, 8.06], [6.58, 9.08, 4.18], [0.15, 9.69, 0.93], [6.76, 1.14, 2.71], [7.44, 7.52, 9.25], [2.92, 5.45, 0.54], [2.2, 6.99, 9.16], [7.06, 5.16, 8.12], [6.1, 6.21, 5.33], [10.1, 4.01, 8.3], [5.03, 6.33, 1.55], [1.14, 6.56, 1.6], [1.27, 10.15, 8.98], [1.62, 10.35, 6.37], [4.69, 10.07, 6.02], [4.84, 5.9, 9.51], [9.44, 8.03, 4.93], [5.26, 3.62, 10.7], [10.43, 1.44, 3.61], [0.84, 6.53, 6.41], [4.05, 10.54, 8.37], [0.6, 4.42, 10.34], [9.93, 10.75, 5.8], [4.27, 7.69, 3.72], [2.28, 1.44, 4.28], [6.85, 3.56, 5.97], [4.83, 8.64, 10.28], [2.91, 5.15, 3.22], [9.84, 4.14, 1.68], [8.47, 2.88, 3.23], [2.62, 8.45, 1.49], [10.41, 7.13, 10.31], [3.42, 5.75, 5.71], [0.65, 1.7, 7.42], [8.57, 10.36, 3.38], [7.21, 8.23, 1.22], [9.75, 0.4, 9.2], [3.87, 2.36, 1.98], [1.69, 7.44, 3.8], [7.32, 8.45, 6.48], [4.67, 4.48, 7.37], [1.45, 3.88, 4.79], [7.73, 2.46, 0.78], [9.62, 3.53, 5.56], [5.28, 2.03, 7.63], [2.49, 0.19, 0.34], [10.22, 1.5, 0.94], [1.11, 2.17, 10.15], [5.73, 1.22, 10.4], [8.85, 6.19, 6.85], [3.29, 8.05, 6.7], [8.05, 5.71, 3.21], [7.72, 2.67, 8.66], [5.06, 10.66, 1.53], [1.26, 3.15, 2.25], [7.79, 5.44, 0.35]], "Ta": [[0.75, 0.25, 10.6], [7.86, 4.38, 1.92], [5.78, 0.32, 7.3], [10.75, 10.55, 7.66], [0.91, 3.23, 8.51], [5.66, 2.06, 1.4], [2.82, 3.1, 3.4], [0.79, 0.37, 4.7], [1.24, 6.17, 10.52], [1.68, 5.86, 4.87], [0.79, 8.4, 2.19], [8.77, 1.22, 2.33], [5.34, 4.51, 5.61], [3.38, 6.81, 2.29], [8.13, 9.65, 5.24]]}}, "density": {"method": "The volume that VASP's r²SCAN+rVV10 gave after the learned potential's quench.", "known_error": "It was 4% from the measured density (root mean square) in 45 oxide glasses and dense films.", "g_per_cm3": 7.31}, "thermal_conductivity": {"method": "Calculated by the harmonic theory of Allen and Feldman, in r²SCAN+rVV10 without spin, by our plane-wave PAW DFT code. That relaxed the cell's atoms again at its volume, to 0.003 eV/Å, and found its force constants by perturbation theory, at 500 eV and Γ. They were interpolated to 4×4×4 wavevectors, with the long-ranged forces of the Born charges. A mode's diffusivity sums its couplings to the others by the heat flux, and we gave that sum's delta function a Gaussian's standard deviation of 1.2 meV, which is four spacings of the lower half of the modes. The modes have Bose–Einstein statistics, and the structure is frozen at every temperature. Anharmonicity, the long free paths of sound waves, any electrons' heat and a film's interfaces are left out.", "known_error": "It usually reads low, and it failed its check on films. For about 55 bulk oxide glasses at room temperature, it gave a median 0.8 of the measured value, and 0.65 to 1.1 for eight in ten. About a quarter of those were measured as diffusivities, which we multiplied by our own heat capacities. For 19 oxide and nitride films the median was 0.8 too, but that range was 0.5 to 1.6, and it predicted the changes between one laboratory's films no better than assuming none. In–Zn and In–Ga–Zn oxides read 0.45 to 0.75, and no oxide of Hf or Zr could be checked. Other temperatures are nearly unchecked, and the cold values can be much lower still, as Si₃N₄'s was at 100 K.", "at_300_k_w_per_m_k": 0.668, "along_x_y_and_z_at_300_k_w_per_m_k": [0.664, 0.693, 0.647], "by_temperature_w_per_m_k": {"100 K": 0.334, "150 K": 0.453, "200 K": 0.544, "250 K": 0.615, "300 K": 0.668, "400 K": 0.739, "500 K": 0.781, "600 K": 0.807}}, "dielectric_response": {"method": "Perturbation theory in r²SCAN+rVV10 by our DFT code, on a shifted 2×2×2 mesh, with the ions' part from the harmonic modes at Γ. One soft mode can dominate that part in a cell.", "known_error": "These weren't themselves checked against measurements. In 356 oxide cells both constants were a median 2% above those of a method in VASP, whose static constant erred by about 25% against measured oxides. That one was 1.6 to 1.8 times too high for five of nine films with much La or Zr, and only 0.4 to 0.6 of the four highest measured constants, those of Nb₂O₅, SrTa₂O₆, LaLuO₃ and a bismuth borate.", "electronic_dielectric_constant": 3.98, "static_dielectric_constant": 17.2, "mean_born_charges_e": {"Al": 3.1, "Hf": 5.05, "O": -2.34, "Ta": 5.8}}, "run_times": ["r²SCAN+rVV10 relaxation, perturbation theory with a field and Allen–Feldman sums in our DFT code (97 atoms): 541 s on 16 vCPUs (AMD EPYC)."]}